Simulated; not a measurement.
{"material": "amorphous SiO₂/largely crystalline HfO₂ with an oxide layer of 50% Hg and 50% Yb", "family": "dipole layers between amorphous silica and largely crystalline hafnia", "design": {"dopant": "Yb", "codopant": "Hg", "share": 50}, "added_cations_1e14_per_cm2": {"Hg": 3.63, "Yb": 3.63}, "method": "Learned potentials made this structure. NEP89 quenched the two films, and PET-MAD relaxed them, and then, with every mass set to 25 u, melted the middle of the stack at 5000 K, held it at 3200 K for 4.5 ps, cooled it to 1400 K in 9 ps and then to 100 K, and relaxed it. r²SCAN in VASP at 420 eV (PAW, Γ point, dipole correction) then relaxed it for up to 12 steps, towards 0.12 eV/Å. Atoms tagged 0 stayed where the potentials put them, and those tagged 2 moved as one body. A threshold shift is the vacuum step of a blank, which is the same stack with a layer of HfO₂, less this stack's. The learned potential is poor for open 4f shells, so it melted Lu in place of Yb, and only the DFT relaxation tells the two apart. There Yb is trivalent, with its 4f electrons held in the core, so their levels are left out of the gap. Our DFT code has no PAW file of Eu, Gd or Yb with 4f in the core, so VASP calculated these cells. The undoped ones are our DFT code's.", "check_against_measurements": "This method missed its check: for six elements, differences between mean shifts were 0.32 V off, where 0.25 was allowed and predicting no change gives 0.44. That supports a large change's direction, and not its size. The other quantities are unchecked. No measured shift was compared for Hg. No measured shift was compared for Yb.", "limits": "There is no silicon channel, gate metal or fixed charge, and the layer was put at the interface by hand. The potentials have no explicit long-range electrostatics. PET-MAD's energies favour large dipoles more than r²SCAN's do, so it probably exaggerates differences between layers. The slab's free faces can set its gap. The melt's height is fixed by an assumed volume for each oxide, which the added thickness mostly repeats.", "note": "This is one small glass. Its step scatters from glass to glass by 0.6 to 1.2 V, depending on the layer, so only the mean of many is a prediction. A state's shares are of its weight inside VASP's PAW spheres, and another division would give other shares.", "zero_of_the_shifts": "The blank only adds HfO₂ to HfO₂, which should shift nothing, yet its vacuum step lies 0.26 ± 0.05 V from that of the stack with no layer, for an unknown cause. So the zero of these shifts is unsure by about that much, and those from the blank were mostly more negative than the measured ones.", "left_out_of_the_mean_because": "the gap was under 0.2 eV", "r2SCAN": {"vacuum_step_hafnia_less_silica_eV": -1.34, "slab_gap_eV": 0.035, "highest_filled_state_shares": {"Si": 0.0, "O": 0.83, "Hf": 0.02, "Hg": 0.11, "Yb": 0.04}, "lowest_empty_state_shares": {"Si": 0.0, "O": 0.82, "Hf": 0.01, "Hg": 0.17, "Yb": 0.0}, "threshold_shift_V": 0.073, "largest_force_left_eV_per_angstrom": 0.498, "dopants": {"Hg": {"effective_coordination_number": 2.02, "oxygen_bond_angstrom": 2.124, "share_of_its_oxygens_on_Si": 0.5, "share_of_its_oxygens_on_Hf": 0.38}, "Yb": {"effective_coordination_number": 5.85, "oxygen_bond_angstrom": 2.24, "share_of_its_oxygens_on_Si": 0.3, "share_of_its_oxygens_on_Hf": 0.7}}, "Si_O_Si_bridges": 42, "oxygens_on_one_Si": 12, "O_O_bonds": 0}, "structure_from_the_learned_potentials": {"cell_angstrom": [10.5, 10.5, 29.0], "elements": "Si O Si O O O O O O Si O O Si O O O Si O O O Si O O O Si O O O O O Si O Si Si Si Si Si Si O O O O O Si Si O O O Si O O Si O Si Si O O Si O Si O O O O Si O O O O O Si O O O O Hf O O O O Hf O O Hf O Hf Hf O O O O O Hf O Hf O Hf O Hf Hf Hf O Hf O Hf O Hf O Hf O O Hf O O Hf O Hf O O O O O O Hf Hf Hf Hf O O O O Hf O O O O O O O O O Hf O O Hg Hg Hg O Yb Hg Yb O O O O O O Yb Yb O O O", "tags": "110101100111101110000000111110101111000111001001001010011001101110010001122221121222121211112112111212122211222112112211121112211222222211112212111111111111111111", "positions_angstrom": [[1.222, 3.781, 15.059], [9.503, 2.476, 12.164], [9.562, 9.841, 6.48], [10.222, 6.65, 11.189], [8.583, 8.67, 5.872], [10.44, 0.732, 10.567], [2.405, 0.377, 9.946], [3.155, 3.699, 8.035], [9.185, 4.072, 5.775], [3.686, 5.778, 13.365], [4.131, 2.585, 12.232], [0.026, 9.032, 12.126], [7.809, 8.076, 9.688], [2.905, 9.26, 7.768], [4.089, 8.94, 10.054], [5.928, 3.123, 10.178], [2.696, 9.344, 9.401], [1.441, 1.63, 7.471], [7.373, 2.01, 5.955], [2.531, 6.176, 7.485], [7.741, 3.559, 6.406], [5.068, 5.57, 7.765], [2.299, 7.861, 5.544], [6.284, 1.317, 8.226], [2.707, 3.067, 12.798], [1.337, 2.836, 9.747], [9.335, 8.627, 9.751], [1.728, 1.987, 12.073], [8.226, 0.161, 12.057], [8.574, 0.166, 7.497], [6.688, 10.094, 11.726], [7.752, 3.458, 8.062], [5.599, 2.409, 11.614], [6.995, 2.482, 9.131], [9.284, 3.674, 13.209], [9.073, 1.283, 11.211], [7.122, 0.737, 6.97], [2.515, 6.272, 5.867], [0.587, 4.054, 7.49], [6.574, 2.821, 12.812], [8.547, 3.05, 14.508], [3.491, 5.549, 9.871], [2.121, 0.061, 5.567], [1.067, 1.28, 5.902], [8.726, 6.422, 11.87], [4.037, 5.784, 5.39], [10.129, 0.573, 5.567], [1.462, 8.396, 9.927], [3.575, 5.255, 8.319], [0.416, 9.106, 6.992], [0.228, 4.08, 13.815], [7.108, 8.424, 6.571], [8.612, 4.899, 12.414], [5.492, 5.781, 6.204], [1.964, 9.177, 6.442], [6.824, 9.111, 10.46], [5.696, 0.801, 11.325], [1.657, 3.068, 8.207], [7.347, 8.009, 8.13], [1.384, 1.453, 10.579], [7.729, 6.68, 10.539], [6.373, 9.893, 6.412], [2.687, 7.093, 13.674], [5.006, 5.998, 12.485], [0.07, 8.183, 10.741], [0.985, 2.749, 5.193], [1.237, 5.369, 5.319], [8.14, 1.796, 10.022], [6.233, 7.219, 5.938], [6.572, 4.59, 5.878], [0.334, 4.105, 5.89], [8.431, 7.451, 13.05], [5.623, 3.69, 19.129], [2.481, 8.127, 21.987], [0.718, 3.194, 23.802], [4.23, 7.013, 22.274], [5.975, 5.607, 21.788], [2.807, 8.932, 18.906], [4.224, 6.44, 20.061], [7.734, 0.387, 23.739], [6.112, 0.228, 19.668], [4.226, 3.198, 23.8], [0.724, 0.385, 23.745], [4.224, 1.762, 22.275], [7.834, 9.594, 19.735], [0.73, 7.011, 22.28], [9.483, 5.757, 19.682], [7.722, 3.196, 23.798], [0.829, 6.834, 20.107], [1.308, 8.205, 16.404], [1.996, 0.961, 17.817], [0.761, 1.652, 20.08], [9.472, 4.346, 23.375], [2.611, 6.455, 17.934], [6.161, 5.476, 19.662], [2.468, 0.35, 21.79], [9.453, 0.296, 19.523], [9.691, 9.58, 17.879], [7.218, 2.845, 18.327], [2.472, 4.345, 23.375], [2.393, 0.217, 19.66], [5.974, 2.878, 21.98], [0.713, 8.239, 18.341], [4.222, 5.637, 23.741], [0.72, 1.76, 22.273], [4.236, 8.446, 23.802], [6.469, 2.426, 14.777], [9.603, 6.966, 18.124], [5.975, 4.347, 23.369], [7.729, 8.446, 23.8], [5.98, 8.13, 21.978], [4.303, 7.701, 18.202], [4.155, 8.211, 16.3], [9.473, 5.606, 21.794], [0.989, 2.734, 18.28], [8.042, 4.513, 19.161], [9.483, 9.598, 23.371], [9.483, 8.128, 21.986], [7.656, 1.628, 20.143], [1.524, 5.146, 15.812], [7.445, 0.733, 15.165], [0.734, 8.443, 23.807], [0.412, 4.439, 19.241], [2.358, 5.354, 19.579], [2.673, 6.774, 15.677], [7.725, 1.762, 22.269], [5.983, 9.595, 23.37], [7.735, 6.828, 20.201], [4.231, 1.014, 20.106], [5.977, 0.354, 21.788], [7.721, 5.639, 23.747], [7.73, 7.013, 22.274], [4.226, 0.387, 23.743], [2.471, 2.874, 21.99], [9.478, 0.353, 21.784], [2.466, 5.602, 21.792], [2.696, 4.668, 12.644], [10.129, 10.464, 14.804], [5.594, 9.224, 18.429], [7.438, 8.755, 16.067], [0.724, 5.635, 23.752], [2.481, 9.596, 23.375], [9.371, 1.887, 18.094], [9.472, 2.88, 21.982], [1.471, 10.404, 15.936], [4.077, 10.351, 13.628], [4.524, 7.212, 10.956], [4.065, 5.448, 14.911], [9.277, 1.538, 15.878], [1.813, 9.433, 12.977], [5.807, 10.067, 16.287], [2.698, 3.593, 18.83], [2.421, 2.853, 14.404], [4.92, 1.197, 15.136], [6.277, 9.491, 13.164], [0.613, 9.621, 19.906], [6.417, 1.018, 17.852], [7.796, 8.176, 18.058], [8.377, 9.218, 14.129], [0.571, 2.812, 16.227], [6.058, 6.634, 18.075], [6.954, 3.334, 16.471]]}, "structure_after_r2SCAN": {"cell_angstrom": [10.5, 10.5, 29.0], "elements": "Si O Si O O O O O O Si O O Si O O O Si O O O Si O O O Si O O O O O Si O Si Si Si Si Si Si O O O O O Si Si O O O Si O O Si O Si Si O O Si O Si O O O O Si O O O O O Si O O O O Hf O O O O Hf O O Hf O Hf Hf O O O O O Hf O Hf O Hf O Hf Hf Hf O Hf O Hf O Hf O Hf O O Hf O O Hf O Hf O O O O O O Hf Hf Hf Hf O O O O Hf O O O O O O O O O Hf O O Hg Hg Hg O Yb Hg Yb O O O O O O Yb Yb O O O", "tags": "110101100111101110000000111110101111000111001001001010011001101110010001122221121222121211112112111212122211222112112211121112211222222211112212111111111111111111", "positions_angstrom": [[1.512, 3.722, 15.002], [9.668, 2.499, 11.932], [9.562, 9.841, 6.48], [10.405, 6.61, 11.111], [8.583, 8.67, 5.872], [10.577, 0.625, 10.508], [2.558, 0.411, 9.922], [3.155, 3.699, 8.035], [9.185, 4.072, 5.775], [3.888, 5.657, 13.167], [4.203, 2.422, 12.069], [0.131, 8.956, 12.185], [7.898, 8.012, 9.663], [2.905, 9.26, 7.768], [4.187, 8.925, 9.989], [6.104, 3.076, 10.254], [2.77, 9.383, 9.384], [1.441, 1.63, 7.471], [7.373, 2.01, 5.955], [2.531, 6.176, 7.485], [7.741, 3.559, 6.406], [5.068, 5.57, 7.765], [2.299, 7.861, 5.544], [6.284, 1.317, 8.226], [2.852, 2.965, 12.716], [1.37, 2.822, 9.754], [9.414, 8.599, 9.758], [1.79, 1.929, 12.062], [8.404, 0.119, 11.996], [8.574, 0.166, 7.497], [6.857, 9.995, 11.797], [7.752, 3.458, 8.062], [5.736, 2.295, 11.644], [7.072, 2.433, 9.125], [9.549, 3.605, 13.091], [9.202, 1.231, 11.099], [7.122, 0.737, 6.97], [2.515, 6.272, 5.867], [0.587, 4.054, 7.49], [6.608, 2.714, 12.911], [8.813, 2.895, 14.314], [3.483, 5.555, 9.899], [2.121, 0.061, 5.567], [1.067, 1.28, 5.902], [8.904, 6.332, 11.746], [4.037, 5.784, 5.39], [10.129, 0.573, 5.567], [1.559, 8.456, 9.967], [3.575, 5.255, 8.319], [0.416, 9.106, 6.992], [0.474, 3.999, 13.772], [7.108, 8.424, 6.571], [8.836, 4.855, 12.375], [5.492, 5.781, 6.204], [1.964, 9.177, 6.442], [6.918, 8.959, 10.552], [5.882, 0.697, 11.341], [1.657, 3.068, 8.207], [7.347, 8.009, 8.13], [1.477, 1.426, 10.561], [7.899, 6.557, 10.429], [6.373, 9.893, 6.412], [3.039, 7.013, 13.584], [5.185, 5.83, 12.198], [0.163, 8.181, 10.741], [0.985, 2.749, 5.193], [1.237, 5.369, 5.319], [8.266, 1.67, 9.888], [6.233, 7.219, 5.938], [6.572, 4.59, 5.878], [0.334, 4.105, 5.89], [8.607, 7.435, 12.873], [6.224, 3.453, 19.06], [3.131, 7.786, 21.896], [1.368, 2.853, 23.711], [4.88, 6.672, 22.182], [6.625, 5.266, 21.697], [3.448, 8.68, 18.792], [4.85, 6.17, 19.949], [8.384, 0.046, 23.648], [6.726, -0.132, 19.595], [4.876, 2.857, 23.709], [1.374, 0.044, 23.654], [4.874, 1.422, 22.184], [8.461, 9.284, 19.624], [1.38, 6.67, 22.189], [10.114, 5.466, 19.605], [8.372, 2.855, 23.707], [1.472, 6.544, 20.023], [1.872, 8.062, 16.336], [2.553, 0.727, 17.744], [1.406, 1.354, 20.009], [10.122, 4.005, 23.284], [3.184, 6.222, 17.816], [6.808, 5.225, 19.579], [3.118, 0.009, 21.699], [10.092, -0.026, 19.469], [10.322, 9.258, 17.85], [7.826, 2.536, 18.423], [3.122, 4.004, 23.284], [3.025, -0.053, 19.578], [6.624, 2.537, 21.889], [1.36, 7.953, 18.324], [4.872, 5.296, 23.65], [1.37, 1.419, 22.182], [4.886, 8.105, 23.711], [6.84, 2.251, 14.828], [10.259, 6.666, 18.048], [6.625, 4.006, 23.278], [8.379, 8.105, 23.709], [6.63, 7.789, 21.887], [4.929, 7.407, 18.136], [4.752, 7.924, 16.22], [10.123, 5.265, 21.703], [1.543, 2.478, 18.244], [8.666, 4.212, 19.125], [10.133, 9.258, 23.28], [10.133, 7.787, 21.896], [8.277, 1.288, 20.075], [2.013, 5.104, 15.61], [7.833, 0.563, 15.047], [1.384, 8.102, 23.716], [1.047, 4.12, 19.309], [2.982, 5.078, 19.48], [3.177, 6.723, 15.626], [8.375, 1.421, 22.178], [6.633, 9.254, 23.279], [8.388, 6.545, 20.107], [4.866, 0.701, 20.023], [6.627, 0.012, 21.697], [8.371, 5.298, 23.656], [8.38, 6.672, 22.183], [4.876, 0.046, 23.652], [3.121, 2.533, 21.899], [10.128, 0.012, 21.692], [3.116, 5.261, 21.701], [2.854, 4.571, 12.506], [10.476, 10.448, 14.775], [6.203, 8.919, 18.333], [8.031, 8.596, 15.989], [1.374, 5.294, 23.661], [3.131, 9.255, 23.284], [9.976, 1.57, 18.072], [10.122, 2.54, 21.891], [1.709, 10.327, 15.967], [4.129, 10.441, 13.885], [4.718, 7.139, 10.721], [4.481, 5.254, 14.63], [9.602, 1.546, 15.864], [1.994, 9.399, 12.97], [6.337, 9.813, 16.226], [3.271, 3.368, 18.63], [2.67, 2.762, 14.325], [5.296, 1.058, 15.288], [6.528, 9.432, 13.26], [1.272, 9.329, 19.843], [6.993, 0.731, 17.816], [8.444, 7.882, 17.948], [8.76, 9.222, 14.024], [0.902, 2.822, 16.232], [6.686, 6.361, 17.978], [7.777, 2.9, 16.501]]}, "run_times": ["melt and quench of 2 cells with the learned potential PET-MAD, 64 runs (162 atoms): 2,066 to 5,110 s each on 4 vCPUs (AMD EPYC, Intel Xeon).", "r²SCAN relaxation in VASP, 114 runs (162 atoms): 1,235 to 19,064 s each on 16 vCPUs (AMD EPYC, Intel Xeon).", "HSE06 single point in VASP, 3 runs (162 atoms): 1,603 to 1,974 s each on 16 vCPUs (AMD EPYC)."]}